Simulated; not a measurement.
{"conductor": "TiSi2 (C54)", "space_group": "Fddd", "grain_boundary": "asymmetric 82° boundary (-1 3 -2)/(-1 0 1)", "guest": "Si in place of Ti", "series": ["Si in place of Ti at the asymmetric 82° boundary (-1 3 -2)/(-1 0 1) of TiSi2 (C54)", "4.97 guests per nm² at the asymmetric 82° boundary (-1 3 -2)/(-1 0 1) of TiSi2 (C54)"], "method_of_the_energies": "Plane-wave PAW DFT in our DFT code, at 0 K, without vibrations or spin–orbit coupling. The periodic cell has 174 atoms, and two boundaries about 15 Å apart, which an inversion makes alike. r²SCAN relaxed its atoms (to 0.015 eV/Å, on a coarser mesh, and without the program's test for saddles) and its third vector. The energies are single points on a mesh of 24 k-points in the whole zone, in a single layer along the normal, with a Gaussian smearing of 0.15 eV extrapolated to none, and with the search for lower electronic states on. Those in PBEsol and RPBE are on r²SCAN's structures, scaled evenly to each method's own bulk volume. The plane waves fade out smoothly around 450 eV in r²SCAN, 450 eV in PBEsol and 450 eV in RPBE. The segregation energy is the mean cost of moving a guest to the boundary from the perfect crystal, so a negative one favours the boundary. In the perfect crystal the guest is the same antisite, which needn't be the way in which the crystal takes up that excess. That cell is fixed, and has 144 sites and 66 k-points. Any of the host's formula units that are gained or lost count at the bulk's energy. The clean boundary has the same cutoffs and k-points.", "method_of_the_resistance": "Landauer transmission at zero bias between two semi-infinite perfect crystals, from plane-wave PAW DFT in our DFT code, in r²SCAN, PBEsol and LAK (the meta-GGA of Lebeda, Aschebrock and Kümmel), all on one structure. The junction's potential comes from a slab of 255 atoms, with about 15 Å or more of each crystal, k-points that span 38 Å or more, a Gaussian smearing of 0.1 eV and no search for lower electronic states. Each crystal's potential comes from a bulk run of its own. The plane waves fade out smoothly around 360 eV in r²SCAN, 330 eV in PBEsol and 570 eV in LAK. The conductance per area, G, is averaged over the electrons' energies at 300 K, with the atoms at rest, and is summed over 62 inequivalent k-points in r²SCAN, on a fixed mesh of 12×10. With G₁ and G₂ the perfect crystals' ballistic conductances, the specific resistance is 1/G − (1/G₁ + 1/G₂)/2, a formula that takes the arriving electrons' directions to be randomised. 1 fΩ m² is 10⁻¹⁵ Ω m². The junction is one boundary of the periodic cell, cut midway to the next on each side, and not relaxed again. The program's second, refined self-consistent run was left out.", "structure_found_by": "The clean boundary is the lowest that r²SCAN relaxed after a search on learned potentials. Each of its repeats was given 4 guests. 4 independent searches, and one more from their best, made 13,847 trials on the learned PET-MAD-XS, many with annealing, that varied the guests' places and the host's atoms. The learned PET-MAD ranked the best, and another learned potential annealed the lowest again. r²SCAN relaxed 27 candidates, and this is the lowest that ended soundly, as the relaxation's mesh ranked them. No larger repeat was tried, and the search kept the boundary to a layer about 10 Å thick. The host could rebuild, so the added resistance includes any change of the host's own form, and the segregation energy any gain that the clean boundary's search had missed. A guest here is one more Si atom and one Ti atom fewer, on no fixed site.", "tests": "For three lone O and C atoms at such boundaries in Ru and Cu, finer meshes at the boundary changed the segregation energy by at most 0.025 eV (2.5%). A finer sum over k-points, with 15 Å of each crystal in place of 11, changed the added resistance by at most 3% of itself. Thicker grains weren't tested with a guest. Without one, grains about 1.7 times as thick changed the resistance by 7% in MoSi2, by 4% in Cu and by under 2% in seven other conductors. On 15 ordered grain boundaries in 11 conductors, 25 Å of each crystal in the slab changed the resistance by at most 0.5%. As a second code, SIESTA with TBtrans repeated 21 of our smaller general boundaries and faults in PBEsol, on the same structures and by the same formula. Of those, 9 had guests, and all were drawn at random. Our DFT code's whole resistance differed from SIESTA's by a median 0.9%, and by at most 19%.", "lab_check": "We found no usable measurement of what a known amount of an impurity adds to a boundary's resistance. On elemental metals' clean boundaries this method missed its lab check, as in earlier studies, since real polycrystals resisted up to several times as much. These energies haven't been compared with measurements.", "geometry": {"chosen": "At random, from the boundaries with unlike planes on the two sides that fit a small periodic cell, are turned by over 15° and lie over 10° from a symmetric one. It stands for a general boundary, but isn't a draw from a real film's.", "lower grain": {"plane": "(-1 3 -2)", "along_x": "[-3 -1 0]"}, "upper grain": {"plane": "(-1 0 1)", "along_x": "[0 -1 0]"}, "disorientation_deg": 82, "that_smallest_equivalent_rotation's_axis_from_the_boundary's_normal_deg": 90, "largest_strain_of_either_grain_in_the_plane_percent": 0.24, "r²SCAN_lattice_constants_A": [4.779, 8.228, 8.521]}, "doubts": ["The added resistance includes any change of the host's own form, which wasn't told apart from the guests' effect."], "guests_per_nm2": 4.97, "Si_atoms_beyond_the_formula's_per_nm2": 14.9, "segregation_energy_eV": {"r²SCAN": -1.92, "PBEsol": -1.55, "RPBE": -1.66}, "resistance": {"r²SCAN": {"specific_resistance_fOhm_m2": 2.53, "conductance_per_fOhm_m2": 0.2436, "perfect_crystal's_ballistic_conductance_per_fOhm_m2": {"lower grain": 0.629, "upper grain": 0.645}, "percent_of_channels_reflected": {"lower grain": 61.3, "upper grain": 62.2}, "percent_that_must_reflect_for_want_of_a_channel_at_the_same_wavevector_of_this_cell": {"lower grain": 8.0, "upper grain": 10.0}, "change_in_the_resistance_on_every_other_k_point_percent": 0.3}, "PBEsol": {"specific_resistance_fOhm_m2": 2.52, "conductance_per_fOhm_m2": 0.2442, "perfect_crystal's_ballistic_conductance_per_fOhm_m2": {"lower grain": 0.629, "upper grain": 0.645}, "percent_of_channels_reflected": {"lower grain": 61.2, "upper grain": 62.1}, "percent_that_must_reflect_for_want_of_a_channel_at_the_same_wavevector_of_this_cell": {"lower grain": 7.0, "upper grain": 10.0}, "change_in_the_resistance_on_every_other_k_point_percent": 0.9}, "LAK": {"specific_resistance_fOhm_m2": 2.51, "conductance_per_fOhm_m2": 0.2456, "perfect_crystal's_ballistic_conductance_per_fOhm_m2": {"lower grain": 0.634, "upper grain": 0.649}, "percent_of_channels_reflected": {"lower grain": 61.3, "upper grain": 62.1}, "percent_that_must_reflect_for_want_of_a_channel_at_the_same_wavevector_of_this_cell": {"lower grain": 8.0, "upper grain": 10.0}, "change_in_the_resistance_on_every_other_k_point_percent": 0.3}}, "its_range_across_methods_as_percent_of_their_mean": 0.9, "resistivity_that_one_such_boundary_across_a_line_every_10_nm_would_add_uOhm_cm": {"r²SCAN": 25.3, "PBEsol": 25.2, "LAK": 25.1}, "the_clean_boundary": {"r²SCAN_energy_J_m2": 1.03, "specific_resistance_fOhm_m2": {"r²SCAN": 2.01, "PBEsol": 2.01, "LAK": 1.97}}, "added_resistance": {"fOhm_m2": {"r²SCAN": 0.53, "PBEsol": 0.51, "LAK": 0.54}, "as_percent_of_the_clean": {"r²SCAN": 26.2, "PBEsol": 25.5, "LAK": 27.3}, "agreement": "Every method has the resistance rise.", "fOhm_m2_on_every_other_k_point": {"r²SCAN": 0.48, "PBEsol": 0.48, "LAK": 0.49}}, "the_boundary": {"about": "In r²SCAN, against the perfect crystal with as many atoms, so that the excess volume and the changes in pairs include the change of composition. An atom is disturbed if its dozen or so nearest neighbours lie, as a root mean square, over 0.25 Å from their places on either side, where one of the wrong element counts as missing. A guest's neighbours reach to 1.25 times its shortest bond to another element, allowing for the atoms' sizes.", "the_guest_in_the_bulk": {"sort": "in an atom's place", "neighbours_A": [["Si", 2.43], ["Si", 2.5], ["Si", 2.52], ["Si", 2.65], ["Si", 2.66], ["Si", 2.66], ["Ti", 2.77], ["Si", 2.8], ["Ti", 2.89]], "Voronoi_volume_A3": 14.7}, "host's_atoms_gained_by_each_repeat": -3, "with_the_guests": {"repeat's_area_A2": 80.5, "excess_volume_A3_per_A2": 0.32, "disturbed_atoms_per_nm2": 47.2, "thickness_of_their_layer_A": 6.0, "change_in_pairs_within_2.99_A_per_nm2": {"Si–Si": 24.8, "Si–Ti": -47.2, "Ti–Ti": 0.0}, "shortest_distances_A": {"Si–Si": {"here": 2.27, "in_the_bulk": 2.52}, "Si–Ti": {"here": 2.41, "in_the_bulk": 2.55}, "Ti–Ti": {"here": 3.07, "in_the_bulk": 3.19}}, "roomiest_hole's_distance_to_its_atoms_A": {"here": 2.41, "in_the_bulk": 1.74}}, "clean": {"repeat's_area_A2": 80.5, "excess_volume_A3_per_A2": 0.04, "disturbed_atoms_per_nm2": 29.8, "thickness_of_their_layer_A": 3.9, "change_in_pairs_within_2.99_A_per_nm2": {"Si–Si": 1.2, "Si–Ti": -9.9, "Ti–Ti": 3.7}, "shortest_distances_A": {"Si–Si": {"here": 2.42, "in_the_bulk": 2.52}, "Si–Ti": {"here": 2.44, "in_the_bulk": 2.55}, "Ti–Ti": {"here": 2.93, "in_the_bulk": 3.19}}, "roomiest_hole's_distance_to_its_atoms_A": {"here": 2.03, "in_the_bulk": 1.74}}}, "structure": {"repeat_in_the_plane_A": [[8.2465, 0.0, 0.0], [0.0123, 9.7648, 0.0]], "lower_crystal": {"fills_the_heights_below_A": 0.0, "vectors_A": [[-8.2465, 0.0, 0.0], [-0.0123, -9.7648, 0.0], [-2.0619, -4.3021, 1.0387]], "atoms_A": [["Ti", 0.013, 13.136, -0.518], ["Ti", 2.073, 10.696, -0.52], ["Si", 4.795, 7.689, -1.531], ["Si", 3.466, 8.82, 0.493], ["Si", 3.453, 9.52, -2.623], ["Si", 0.694, 11.87, 1.584]]}, "atoms_between_A": [["Si", 3.469, 8.812, 0.46], ["Si", 5.534, 6.36, 0.465], ["Ti", 0.027, 6.375, 0.482], ["Ti", 6.201, 8.823, 0.507], ["Si", 0.686, 8.839, 0.53], ["Si", 2.751, 6.4, 0.53], ["Si", 3.452, 2.1, 1.54], ["Si", 1.4, 4.524, 1.55], ["Ti", 6.194, 2.101, 1.576], ["Ti", 4.144, 4.544, 1.582], ["Si", 6.873, 4.556, 1.609], ["Si", 0.665, 2.123, 1.609], ["Si", 1.413, 7.512, 2.533], ["Si", 6.932, 7.495, 2.534], ["Ti", 4.162, 7.541, 2.549], ["Si", 7.584, 0.198, 2.552], ["Ti", 2.063, 0.23, 2.575], ["Si", 4.782, 0.244, 2.581], ["Si", 5.544, 5.682, 3.639], ["Si", 7.571, 3.237, 3.645], ["Ti", 2.074, 3.282, 3.65], ["Si", 2.729, 5.755, 3.698], ["Si", 4.798, 3.278, 3.715], ["Ti", 0.024, 5.703, 3.73], ["Si", 5.715, 8.538, 4.404], ["Si", 2.698, 8.626, 4.558], ["Si", 3.405, 1.355, 4.609], ["Ti", 0.076, 8.68, 4.664], ["Si", 0.675, 1.418, 4.722], ["Ti", 6.2, 1.312, 4.759], ["Si", 3.496, 4.435, 5.657], ["Ti", 4.156, 6.954, 5.709], ["Si", 0.717, 4.411, 5.761], ["Si", 6.885, 6.912, 5.772], ["Ti", 6.183, 4.425, 5.807], ["Si", 1.463, 6.818, 5.856], ["Si", 4.517, 9.589, 6.124], ["Si", 4.688, 2.517, 6.464], ["Si", 7.647, 2.51, 6.657], ["Ti", 2.06, 2.518, 6.684], ["Si", 1.388, 9.732, 6.718], ["Si", 7.162, 9.687, 6.734], ["Si", 5.681, 6.202, 7.803], ["Si", 3.222, 8.972, 8.05], ["Si", 3.325, 6.492, 8.096], ["Si", 2.292, 4.429, 8.206], ["Si", 3.814, 1.641, 8.372], ["Si", 6.17, 3.892, 8.432], ["Si", 0.744, 6.395, 8.434], ["Si", 0.48, 1.433, 8.526], ["Si", 6.237, 8.641, 8.624], ["Ti", 4.368, 5.196, 10.146], ["Ti", 2.29, 2.767, 10.147], ["Si", 7.275, 5.291, 10.159], ["Si", 7.892, 7.729, 10.175], ["Si", 7.746, 2.859, 10.205], ["Ti", 2.397, 7.668, 10.217], ["Si", 7.203, 0.378, 10.226], ["Ti", 4.403, 0.221, 10.234], ["Si", 4.992, 2.74, 10.255], ["Si", 1.695, 0.302, 10.345], ["Si", 1.695, 5.223, 10.427], ["Si", 5.004, 7.57, 10.435], ["Ti", 6.454, 1.672, 12.22], ["Ti", 6.512, 6.535, 12.24], ["Ti", 0.258, 4.102, 12.248], ["Si", 5.716, 4.115, 12.266], ["Ti", 0.277, 8.981, 12.268], ["Si", 3.637, 1.587, 12.287], ["Si", 0.985, 1.656, 12.291], ["Si", 3.084, 4.022, 12.298], ["Si", 3.653, 6.449, 12.32], ["Si", 5.782, 8.969, 12.334], ["Si", 3.095, 8.91, 12.336], ["Si", 1.005, 6.553, 12.371], ["Ti", 4.402, 2.915, 14.345], ["Si", 7.184, 2.916, 14.349], ["Si", 7.801, 5.359, 14.363], ["Si", 1.622, 2.923, 14.364], ["Ti", 2.352, 5.36, 14.365], ["Si", 7.797, 0.475, 14.366], ["Ti", 2.335, 0.484, 14.368], ["Si", 5.143, 5.359, 14.37], ["Si", 7.198, 7.8, 14.378], ["Ti", 4.414, 7.798, 14.378], ["Si", 5.113, 0.481, 14.383], ["Si", 1.635, 7.807, 14.41]], "upper_crystal": {"fills_the_heights_above_A": 15.404, "vectors_A": [[0.0062, 4.8824, 0.0], [-8.2465, 0.0, 0.0], [4.1222, -1.1683, 2.0842]], "atoms_A": [["Ti", 2.351, 10.246, 14.362], ["Ti", 4.408, 7.805, 14.361], ["Si", 7.808, 5.363, 14.362], ["Si", 5.127, 5.363, 14.362], ["Si", 7.192, 7.805, 14.361], ["Si", 1.626, 7.805, 14.362]]}}, "run_times": ["search for the boundary's low forms, on the learned potentials PET-MAD-XS and PET-MAD, 5 runs: 5,445 to 5,515 s each on 32 vCPUs (AMD EPYC).", "anneals by molecular dynamics, and relaxations with a learned potential, and not DFT, 3 runs (174 to 186 atoms): 529 to 622 s each on one shared H100.", "r²SCAN relaxation of a form of the boundary, in our DFT code, 27 runs (174 to 186 atoms): 10 to 22 s each on one H100.", "r²SCAN relaxation of the guest in the perfect crystal, in our DFT code (144 atoms): 134 s on 16 vCPUs (AMD EPYC).", "r²SCAN single point of the perfect supercell, in our DFT code (144 atoms): 38 s on 16 vCPUs (AMD EPYC).", "r²SCAN single point of the guest in the perfect crystal, in our DFT code (144 atoms): 46 s on one H100.", "r²SCAN single point of the perfect supercell, in our DFT code (144 atoms): 354 s on 32 vCPUs (AMD EPYC).", "PBEsol relaxation of the bulk, in our DFT code (6 atoms): 30 s on 16 vCPUs (AMD EPYC).", "PBEsol single point of the guest in the perfect crystal, in our DFT code (144 atoms): 30 s on one H100.", "PBEsol single point of the perfect supercell, in our DFT code (144 atoms): 306 s on 32 vCPUs (Intel Xeon).", "RPBE relaxation of the bulk, in our DFT code (6 atoms): 29 s on 16 vCPUs (AMD EPYC).", "RPBE single point of the guest in the perfect crystal, in our DFT code (144 atoms): 29 s on one H100.", "RPBE single point of the perfect supercell, in our DFT code (144 atoms): 23 s on one H100.", "r²SCAN single point of the bicrystal with its guests, in our DFT code (174 atoms): 44 s on one H100.", "r²SCAN single points of the grains' perfect crystals, in our DFT code (6 atoms): 16 s on one H200.", "PBEsol single point of the bicrystal with its guests, in our DFT code (174 atoms): 19 s on one H100.", "PBEsol single points of the grains' perfect crystals, in our DFT code (6 atoms): 14 s on one H200.", "RPBE single point of the bicrystal with its guests, in our DFT code (174 atoms): 20 s on one H100.", "RPBE single points of the grains' perfect crystals, in our DFT code (6 atoms): 15 s on one H200.", "r²SCAN single point of the bicrystal, in our DFT code (180 atoms): 30 s on one H200.", "PBEsol single point of the bicrystal, in our DFT code (180 atoms): 22 s on one H200.", "RPBE single point of the bicrystal, in our DFT code (180 atoms): 23 s on one H200.", "r²SCAN transmission in our DFT code, 2 runs (255 to 258 atoms): 63 to 66 s each on one H100.", "PBEsol transmission in our DFT code, 2 runs (255 to 258 atoms): 71 to 77 s each on one H100.", "LAK transmission in our DFT code, 2 runs (255 to 258 atoms): 108 to 111 s each on one H100."]}